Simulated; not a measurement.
{"formula": "Gd3Pt4", "space_group": "R-3", "property": "magnetic ground state among collinear orders", "method": {"name": "r²SCAN", "program": "dft", "known_error": "On compounds whose moments are Gd's in our tests, it told rightly whether a magnet has a net moment or is an antiferromagnet in 74 of 88, and gave a net moment to 14 of the 68 antiferromagnets. Its competing phases and elements may have used any of our builds. Put on one zero, their energies agreed within 0.13 meV per atom in nine of ten, but about one magnetic run in fifty ended in another state."}, "notes": ["The moments are spins alone, and a site's is that within a sphere whose radius is about 0.4 of its atom's shortest bond.", "A label such as Pt1 counts that element's sites, in the structure's order.", "The values with spin–orbit coupling rest on a further run, with no atom moved and the spins started along c. All the others leave it out.", "The polarisation is averaged over about 0.1 eV.", "r²SCAN can choose the wrong magnetic order in a metal."], "caution": "Some of these results are doubtful; see the notes after them.", "values": {"magnetic_order": "ferromagnetic", "kind_of_order_is_decided_in_this_method": false, "net_moment_μB_per_formula_unit": 21.42, "magnetisation_T": 1.7, "site_moments_μB": {"Gd": 7.03, "Pt1": -0.05, "Pt2": -0.06, "Pt3": -0.05}, "spin_polarisation_at_fermi_level_percent": 29, "with_spin_orbit": {"sizes_of_spin_moments_μB": {"Gd": 7.0}, "net_spin_moment_μB_per_formula_unit": 21.32}, "without_it_on_the_same_k_points": {"sizes_of_spin_moments_μB": {"Gd": 7.03}, "net_spin_moment_μB_per_formula_unit": 21.39}, "list_of_orders": [{"order": "spins opposed in none of the Gd–Gd pairs at 3.48 Å and 2/3 at 3.75 Å", "energy_meV_per_magnetic_atom": 0.0}, {"order": "parallel spins", "energy_meV_per_magnetic_atom": 0}, {"order": "spins opposed in 1/3 of the Gd–Gd pairs at 3.48 Å and 1/3 at 3.75 Å", "energy_meV_per_magnetic_atom": 1.2}, {"order": "spins opposed in 1/3 of the Gd–Gd pairs at 3.48 Å and 2/3 at 3.75 Å", "energy_meV_per_magnetic_atom": 1.7}, {"order": "spins opposed in all of the Gd–Gd pairs at 3.48 Å and all at 3.75 Å", "energy_meV_per_magnetic_atom": 4.0}]}, "structure": {"cell": {"a": 13.338, "c": 5.723}, "sites": [["Gd", "18f", 0.0424, 0.2094, 0.239], ["Pt", "3a", 0, 0, 0], ["Pt", "3b", 0, 0, 0.5], ["Pt", "18f", 0.0548, 0.2747, 0.7212]], "relaxed_in": "r²SCAN", "starting_structure": "a calculated one from the Open Quantum Materials Database"}, "ground_state": {"method": "r²SCAN", "program": "dft", "energy_above_hull_meV_per_atom": 6}, "notes_on_the_results": {"notes": ["By their coarse meshes of k-points, the list's energies can be several meV off.", "The magnetic order is undecided, since the lowest states are too close to rank with confidence. One of them has a net moment of 7.1 μB per formula unit, and the values are for another.", "This is the lowest state found from 13 collinear starts. The list's distances and energies, per Gd, are from rougher runs with fewer k-points, on the structure relaxed from parallel spins. With the full k-points, and relaxed only where that promised a gain, the best other state lies 0.5 meV per Gd higher. The list leaves out further states, from +2.7 up."]}}